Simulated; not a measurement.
{"formula": "TiB2", "space_group": "P6/mmm", "property": "the elastic constants, and the bulk, shear and Young's moduli", "method": {"name": "small strains, starting from the crystal as relaxed in MS2", "program": "VASP 6.6.1", "run_in": "MS2", "as_run": ["VASP strained the relaxed crystal, in MS2."], "in_general": "The cell is strained slightly along each independent direction, its atoms are relaxed, and the elastic constants are read from the stresses, in the ground state's own method and magnetic order. The moduli are Hill's means for a dense polycrystal at 0 K. They say how a perfect crystal gives at first, and nothing of when it yields or breaks. Our DFT code, VASP or ABINIT gives the forces and stresses, and our own scripts fit the constants to them. Outside our DFT code they also relax the atoms, and they correct VASP's stress for its cutoff."}, "notes": ["VASP strained the relaxed crystal, in MS2."], "structure": {"cell": {"a": 3.011, "c": 3.234}, "sites": [["Ti", "1a", 0, 0, 0], ["B", "2d", "1/3", "2/3", 0.5]], "relaxed_in": "MS2", "starting_structure": "a measured one from the Crystallography Open Database"}, "values": {"bulk_modulus_in_GPa": 265, "shear_modulus_in_GPa": 277, "Young's_modulus_in_GPa": 616}, "notes_on_the_results": {"notes": ["Elastic constants in GPa (atoms relaxed under strains of about 2%, x along a and y in the plane of a and b): C₁₁ = 700, C₁₂ = 67.1, C₁₃ = 104, C₃₃ = 468, C₄₄ = 277.", "A polycrystal, by Hill's mean: bulk modulus 265 GPa, shear modulus 277 GPa, Young's modulus 616 GPa, Poisson's ratio 0.11."]}, "run_times": {"this_calculation": ["The learned potential PET-OMat, finite-difference Hessian to precondition DFT's relaxation, 4 runs (3 atoms): 1 to 10 s each on 4 vCPUs (AMD EPYC), summing to 22 s.", "VASP, MS2 relaxation in a fixed cell for the elastic constants, 4 runs (3 atoms, 13,248 k-points): from 38 s (1 step) to 7.7 min (2 steps) on 16 vCPUs, summing to 16 min.", "Together these used 4.2 vCPU-hours."]}}